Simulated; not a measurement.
{"property": "adsorption energy", "adsorbate": "NF3", "adsorbate_name": "nitrogen trifluoride", "adsorbate_formula": "F3N", "surface": "θ-TaN(0001), with a full layer of NH in the places of the next N", "series": ["Adsorption of fluorinating gases on θ-TaN(0001), with a full layer of NH in the places of the next N, changing the gas", "Adsorption of the compounds MF3 on θ-TaN(0001), with a full layer of NH in the places of the next N, changing the central atom M", "Adsorption of NF3 on NHx-ended nitrides, changing the nitride"], "definition": "The energy of the slab with one adsorbate, less those of the relaxed clean slab and the free adsorbate, so that a negative one means binding. It has no zero-point, thermal or spin–orbit term.", "method": "Plane-wave PAW DFT, with a dipole correction and Gaussian smearing of 0.2 eV, extrapolated to none. r²SCAN+rVV10 relaxed the slabs at a cutoff of 570 eV with a shifted 2×2 mesh, and their energies are single points with a shifted 3×3 mesh. rev-vdW-DF2 and vdW-DF2 each relaxed the lowest structure and its references again, with no search of its own (so a looser form may be lower in it) and with the slab scaled to its own lattice, at 510 eV (570 for vdW-DF2). The free adsorbate is in a box, at Γ with 0.01 eV of smearing. The DFT code's cutoffs are the middle of a smooth edge, and its single points have its search for lower electronic states. The slab's runs have no spin.", "slab": "The slab was cut from the bulk crystal, with 7 atomic layers, and Ta outermost on both sides. The lowest 3 are held at the bulk's places. Its cell has 48 Ta, 48 N and 12 H, and one adsorbate on one side, which is 1.12 per nm².", "search": "The learned potential PET-MAD with D3 and another learned potential proposed poses from 208 starts and 48 further moves. DFT took a few steps in 10 trials, and went on to relax 5. The search was for the whole molecule, and didn't look for its reactions, whose products may lie much lower. Starts were put in contact, so a barrier may lie between the gas and a structure here.", "known_errors": "This sort of face wasn't checked against measurements. On others r²SCAN+rVV10 mostly bound small adsorbates too strongly, with mean errors of 23% for atoms, radicals and CO on bare metals, 31% for other molecules there and 41% on bare conducting compounds. Against the RPA on its own structures, on Cu, Ru, Mo and TiN, r²SCAN+rVV10 bound molecules more strongly by 0.42 eV on average (44%, in 38 cases), and atoms and radicals by 0.45 eV (12%, in 17). rev-vdW-DF2 did so by 21% and 13%. In 70 random cases, two searches that were at least as thorough as this one differed by over 0.05 eV in five (by up to 1.2 eV, or about 50%), and in a sixth only one of them found a minimum with the molecule whole. So a lower structure is missed in a few per cent or more. In 25 cases, 1.3 to 2 times the area moved the energy by 0.02 eV on average (1%), and 0.19 at most. On ten metallic faces two more held layers moved CO's and O's energies by 0.06 eV on average (2%), and by 0.13 at most.", "notes": ["θ-TaN has the structure of WC, and isn't the usual hexagonal phase, ε. Barrier films are mostly cubic or amorphous. The full, ordered layer is an idealised ending."], "adsorption_energy_eV": {"r²SCAN+rVV10": -0.2, "rev-vdW-DF2": -0.14, "vdW-DF2": null}, "why_null": {"vdW-DF2": "It didn't keep this form in that functional. It is split into F2N (with no bond to the surface) and HF (with H from the slab, with no bond to the surface). Within the adsorbate 1 F–N bond opened. Within the slab 1 N–H bond opened."}, "agreement": "The 2 functionals agree on the sign. They span 0.06 eV, or 30% of r²SCAN+rVV10's value.", "lower_product_from_another_start": {"about": "So in r²SCAN+rVV10 the whole adsorbate is at best metastable. The barrier to this wasn't calculated and may be high, and other products may lie lower.", "binding": "It is split into FN (bonded to the surface's Ta) and 2 × F (bonded to the surface's Ta). Within the adsorbate 2 F–N bonds opened. Within the slab 3 Ta–N bonds opened.", "energy_from_the_same_zero_eV": {"r²SCAN+rVV10": -5.03, "rev-vdW-DF2": -4.28, "vdW-DF2": -6.3}}, "in_r²SCAN+rVV10": {"geometry": {"about": "A bond here is a distance within 0.4 Å of the sum of two covalent radii, or 0.3 Å with H.", "binding": "No atom of it is within bonding distance of the surface, and it has no ordinary hydrogen bond.", "pair_that_comes_nearest_to_a_bond_ang": {"adsorbate F to surface H": 2.57}, "height_of_its_lowest_F_over_the_outermost_N_ang": 3.09, "its_most_changed_bonds_free_and_adsorbed_ang": {"F–N": [[1.381, 1.383], [1.381, 1.383], [1.381, 1.383]]}, "largest_move_in_the_slab_but_for_H_ang": {"N": 0.0}, "shortest_distance_to_its_periodic_images_ang": 8.36}, "parts_of_the_energy_eV": {"straining_the_slab": 0.0, "straining_the_adsorbate": 0.0, "joining_the_two_in_those_shapes": -0.2}, "rVV10's_term_within_the_whole_eV": -0.16, "bader_charges_e": {"net_on_the_adsorbate's_atoms": -0.02}, "dipole_of_the_free_adsorbate_debye": 0.22, "work_function_clean_and_covered_eV": [2.97, 2.86], "vibrations": {"about": "Harmonic and unscaled. The slab is fixed. Modes against the surface are rough, and those under 100 cm⁻¹ aren't listed.", "free_per_cm": [1048, 856, 853, 647, 484, 484], "adsorbed_per_cm": [1037, 840, 839, 642, 482, 482], "change_of_zero_point_energy_on_adsorption_eV": 0.01}, "structure": {"about": "In Å, from the slab's nearest atom, with z along the outward normal.", "cell_ang": [[10.15, 0.0, 0.0], [-5.075, 8.79, 0.0], [0.0, 0.0, 28.0]], "adsorbate": ["N -0.84 -1.46 2.70", "F -1.45 -2.53 2.08", "F -1.45 -0.39 2.08", "F 0.40 -1.46 2.08"], "nearest_atoms_of_the_slab": ["H 0.00 0.00 0.00", "H 0.00 -2.95 0.00", "H -2.56 -1.48 0.00", "H 2.53 -1.48 0.01", "H -2.55 1.46 0.01", "H -2.54 -4.41 0.01", "N -0.01 -0.01 -1.01", "N -0.01 -2.95 -1.01", "N -2.55 -1.48 -1.01", "N 2.53 -1.48 -1.01", "N -2.55 1.45 -1.01", "N -2.55 -4.41 -1.01"]}}, "as_the_other_functionals_relaxed_it": {"rev-vdW-DF2": {"lattice_longer_by_percent": 0.3, "distance_from_its_F_to_H_ang": 2.7}}, "orbital_levels_from_the_vacuum_eV": {"about": "An empty level within 1.2 eV of the vacuum is left out.", "r²SCAN+rVV10": {"free_adsorbate": {"highest_filled": -9.03}}}, "runs_below": "They are those on the slab with its adsorbate, and any that ran out of memory. The references' had like inputs, and are left out with their warnings. The first steps were stopped after six on purpose, which the DFT code can call a failure.", "run_times": ["relaxations with a learned potential, and not DFT (112 atoms): 19 s on one shared H100.", "search for poses with the learned potential PET-MAD-S 1.6.0 and D3 (112 atoms): 1,555 s on 16 vCPUs (AMD EPYC).", "r²SCAN+rVV10 first steps from several poses in the DFT code, 3 runs (112 atoms): 543 to 2,358 s each on 8 vCPUs (AMD EPYC, Intel Xeon).", "r²SCAN+rVV10 relaxation, 4 runs (112 atoms): 118 to 351 s each on 8 vCPUs (AMD EPYC, Intel Xeon).", "r²SCAN+rVV10 forces at displaced structures, for vibrations, in the DFT code (112 atoms): 2,652 s on 8 vCPUs (AMD EPYC).", "run in the DFT code that needed more memory, 2 runs: 1,063 to 1,082 s each on 8 vCPUs (AMD EPYC, Intel Xeon).", "r²SCAN+rVV10 single point (112 atoms): 495 s on 16 vCPUs (AMD EPYC).", "r²SCAN+rVV10 single point, 4 runs (112 atoms): 680 to 1,055 s each on 8 vCPUs (AMD EPYC, Intel Xeon).", "rev-vdW-DF2 relaxation, 2 runs (112 atoms): 191 to 234 s each on 8 vCPUs (AMD EPYC, Intel Xeon).", "rev-vdW-DF2 single point, 2 runs (112 atoms): 197 to 289 s each on 8 vCPUs (Intel Xeon).", "vdW-DF2 relaxation, 2 runs (112 atoms): 544 to 2,901 s each on 8 vCPUs (Intel Xeon).", "vdW-DF2 single point, 2 runs (112 atoms): 193 to 216 s each on 8 vCPUs (AMD EPYC, Intel Xeon)."]}